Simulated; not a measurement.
{"formula": "CuCoSiS4", "space_group": "Imma", "property": "band gap", "method": {"name": "HSE06, without phonons or spin–orbit coupling, but for the values that name the coupling", "program": "dft", "known_error": "In our tests on eight compounds of Cr, Fe, Co or Ni without moments, HSE06's gap was always wider than the measured one, by 0.5 to 2.3 eV, about as much as it lay above plain r²SCAN's."}, "notes": ["If this gap lies between the filled and the empty d levels of Co, HSE06 may overstate it, since in pyrite it sets such levels over 1 eV farther apart than GW does (Zhang and Jiang, 2021, Front. Chem. 9, 747972).", "Coordinates of k are in the reciprocal axes of the conventional cell."], "values": {"band_gap_eV": 1.44, "gap_type": "indirect", "valence_top_at": "Γ", "conduction_bottom_at": "zone-boundary point k = (0, 0, 1)", "least_direct_gap_eV": 1.54, "least_direct_gap_at": "Γ", "band_gap_with_spin_orbit_eV": 1.43}, "structure": {"cell": {"a": 6.801, "b": 6.753, "c": 9.481}, "sites": [["Cu", "4e", 0, 0.25, 0.6308], ["Co", "4c", 0.25, 0.25, 0.25], ["Si", "4a", 0, 0, 0], ["S", "8h", 0, 0.0261, 0.2392], ["S", "8i", 0.2664, 0.25, 0.489]], "relaxed_in": "r²SCAN", "starting_structure": "a guess, made by putting other elements into a known structure and scaling its cell"}, "ground_state": {"method": "r²SCAN", "program": "dft", "energy_above_hull_meV_per_atom": 0, "band_gap_eV": 0.66, "magnetic_order": "none"}, "notes_on_the_results": {"notes": ["The gap with spin–orbit coupling is HSE06's, less the 0.01 eV that the coupling takes from the gap in r²SCAN on this structure."]}, "run_times": {"this_property": ["HSE06 single point with band energies (14 atoms, 4×4×4 k-mesh, bands at 3 k-points): 36 s on 16 vCPUs (AMD EPYC).", "r²SCAN+SOC single point with band energies (14 atoms, 4×4×4 k-mesh, with a search for the band edges over many further k-points): 16 s on 16 vCPUs (AMD EPYC).", "Together these used 14 vCPU-minutes.", "Of these, the runs added for a study of the band edges with spin–orbit coupling (methods run: r²SCAN+SOC) used 4.3 vCPU-minutes.", "A calculation may also rest on runs that weren't added for it."]}}